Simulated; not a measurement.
{"series": "The ions of WX2 (X doubly bound), in the gas", "what_changes": "the ligand X", "about": "These values are gathered from the members' own records, and the series may have further members that aren't given here. A pair of members is compared in the methods that have both. The methods disagree on it if two put it in opposite orders, each by more than any stated margin, and it's otherwise too close to tell if one is within that margin. Signs are counted likewise. A percentage is null where the mean size is within the margin. Agreement between methods doesn't show that they're right.", "quantities": [{"quantity": "the vertical ionisation energy, in eV", "methods_and_checks": ["Single points in PySCF, in a triple-zeta basis with diffuse functions (quadruple zeta for CCSD(T)), on ωB97X-D3(BJ) structures, with a shared spin–orbit shift and, unless the value is vertical, zero-point energy. A member may never have been made. The check that follows covers only the members that are marked as within it. On 24 measured vertical ionisation energies of transition metals' compounds (d⁰ and d¹⁰ halides and oxides, metallocenes and two carbonyls), ωB97M-V is off by a mean of 0.22 eV (2.3%), which passes the limit of 5% that was set beforehand, as do its trends."], "members": [{"member": "WO2 (X = O)", "note": "In ωB97M-V, WO2 is a mixture of spins (⟨S²⟩ is 0.44, against 0.00 for a pure singlet), and no energy is corrected for that.", "ωB97M-V": 8.89, "PBE0-D3(BJ)": 8.78, "r²SCAN-D4": 8.73, "B2GP-PLYP-D3(BJ)": 8.66, "CCSD(T)": 8.68}, {"member": "WS2 (X = S)", "note": "In the reference determinant of CCSD(T), WS2⁺ at the neutral's structure is a mixture of spins (⟨S²⟩ is 0.97, against 0.75 for a pure doublet), which makes CCSD(T) and B2GP-PLYP-D3(BJ) less sure. The singlet of WS2 lies too close to its triplet to be sure of its spin.", "ωB97M-V": 8.29, "PBE0-D3(BJ)": 8.25, "r²SCAN-D4": 8.23, "B2GP-PLYP-D3(BJ)": 8.37, "CCSD(T)": 8.04}, {"member": "W(NtBu)2 (X = NtBu, tert-butylimido)", "note": "In the reference determinant of B2GP-PLYP-D3(BJ), W(NtBu)2⁺ at the neutral's structure is a mixture of spins (⟨S²⟩ is 1.10, against 0.75 for a pure doublet), which makes B2GP-PLYP-D3(BJ) less sure. In ωB97M-V, W(NtBu)2 is a mixture of spins (⟨S²⟩ is 0.27, against 0.00 for a pure singlet), and no energy is corrected for that.", "ωB97M-V": 6.77, "PBE0-D3(BJ)": 6.51, "r²SCAN-D4": 6.46, "B2GP-PLYP-D3(BJ)": 6.7}], "agreement": {"margin": 0.05, "all methods": {"on_each_member's_sign": {"agree": 3, "disagree": 0}, "on_each_pair's_order": {"agree": 3, "disagree": 0}}, "PBE0-D3(BJ) against ωB97M-V": {"on_each_member's_sign": {"agree": 3, "disagree": 0}, "on_each_pair's_order": {"agree": 3, "disagree": 0}, "mean_difference": -0.137, "mean_absolute_difference_as_percent_of_the_mean_size": 1.7, "mean_absolute_difference_in_changes_between_members_as_percent_of_their_mean_size": 10.4}, "r²SCAN-D4 against ωB97M-V": {"on_each_member's_sign": {"agree": 3, "disagree": 0}, "on_each_pair's_order": {"agree": 3, "disagree": 0}, "mean_difference": -0.177, "mean_absolute_difference_as_percent_of_the_mean_size": 2.2, "mean_absolute_difference_in_changes_between_members_as_percent_of_their_mean_size": 11.8}, "B2GP-PLYP-D3(BJ) against ωB97M-V": {"on_each_member's_sign": {"agree": 3, "disagree": 0}, "on_each_pair's_order": {"agree": 3, "disagree": 0}, "mean_difference": -0.0733, "mean_absolute_difference_as_percent_of_the_mean_size": 1.6, "mean_absolute_difference_in_changes_between_members_as_percent_of_their_mean_size": 14.6}, "CCSD(T) against ωB97M-V": {"on_each_member's_sign": {"agree": 2, "disagree": 0}, "on_each_pair's_order": {"agree": 1, "disagree": 0}, "mean_difference": -0.23, "mean_absolute_difference_as_percent_of_the_mean_size": 2.7, "mean_absolute_difference_in_changes_between_members_as_percent_of_their_mean_size": 6.7}}}, {"quantity": "the adiabatic ionisation energy, in eV", "methods_and_checks": ["Single points in PySCF, in a triple-zeta basis with diffuse functions (quadruple zeta for CCSD(T)), on ωB97X-D3(BJ) structures, with a shared spin–orbit shift and, unless the value is vertical, zero-point energy. A member may never have been made. Each ion has the lowest form that any start reached. Other isomers weren't searched for, and may lie lower. The check that follows covers only the members that are marked as within it. On 23 measured adiabatic ionisation energies of transition metals' compounds (small oxides, carbonyls, Cp compounds and three monofluorides), ωB97M-V is off by a mean of 0.22 eV (2.9%), which passes the limit of 5% that was set beforehand, as do its trends."], "members": [{"member": "WO2 (X = O)", "note": "In ωB97M-V, WO2 is a mixture of spins (⟨S²⟩ is 0.44, against 0.00 for a pure singlet), and no energy is corrected for that.", "ωB97M-V": 8.83, "PBE0-D3(BJ)": 8.71, "r²SCAN-D4": 8.69, "B2GP-PLYP-D3(BJ)": 8.59, "CCSD(T)": 8.68}, {"member": "WS2 (X = S)", "note": "The singlet of WS2 lies too close to its triplet to be sure of its spin. In the reference determinant of B2GP-PLYP-D3(BJ), WS2⁺ is a mixture of spins (⟨S²⟩ is 1.10, against 0.75 for a pure doublet), which makes B2GP-PLYP-D3(BJ) less sure.", "ωB97M-V": 8.11, "PBE0-D3(BJ)": 8.09, "r²SCAN-D4": 8.09, "B2GP-PLYP-D3(BJ)": 8.01, "CCSD(T)": 7.92}, {"member": "W(NtBu)2 (X = NtBu, tert-butylimido)", "note": "In ωB97M-V, W(NtBu)2 is a mixture of spins (⟨S²⟩ is 0.27, against 0.00 for a pure singlet), and no energy is corrected for that. In the reference determinant of B2GP-PLYP-D3(BJ), W(NtBu)2⁺ is a mixture of spins (⟨S²⟩ is 0.99, against 0.75 for a pure doublet), which makes B2GP-PLYP-D3(BJ) less sure.", "ωB97M-V": 6.71, "PBE0-D3(BJ)": 6.46, "r²SCAN-D4": 6.43, "B2GP-PLYP-D3(BJ)": 6.57}], "agreement": {"margin": 0.05, "all methods": {"on_each_member's_sign": {"agree": 3, "disagree": 0}, "on_each_pair's_order": {"agree": 3, "disagree": 0}}, "PBE0-D3(BJ) against ωB97M-V": {"on_each_member's_sign": {"agree": 3, "disagree": 0}, "on_each_pair's_order": {"agree": 3, "disagree": 0}, "mean_difference": -0.13, "mean_absolute_difference_as_percent_of_the_mean_size": 1.6, "mean_absolute_difference_in_changes_between_members_as_percent_of_their_mean_size": 10.8}, "r²SCAN-D4 against ωB97M-V": {"on_each_member's_sign": {"agree": 3, "disagree": 0}, "on_each_pair's_order": {"agree": 3, "disagree": 0}, "mean_difference": -0.147, "mean_absolute_difference_as_percent_of_the_mean_size": 1.9, "mean_absolute_difference_in_changes_between_members_as_percent_of_their_mean_size": 12.3}, "B2GP-PLYP-D3(BJ) against ωB97M-V": {"on_each_member's_sign": {"agree": 3, "disagree": 0}, "on_each_pair's_order": {"agree": 3, "disagree": 0}, "mean_difference": -0.16, "mean_absolute_difference_as_percent_of_the_mean_size": 2.0, "mean_absolute_difference_in_changes_between_members_as_percent_of_their_mean_size": 6.6}, "CCSD(T) against ωB97M-V": {"on_each_member's_sign": {"agree": 2, "disagree": 0}, "on_each_pair's_order": {"agree": 1, "disagree": 0}, "mean_difference": -0.17, "mean_absolute_difference_as_percent_of_the_mean_size": 2.0, "mean_absolute_difference_in_changes_between_members_as_percent_of_their_mean_size": 5.6}}}, {"quantity": "the adiabatic electron affinity, in eV", "methods_and_checks": ["Single points in PySCF, in a triple-zeta basis with diffuse functions (quadruple zeta for CCSD(T)), on ωB97X-D3(BJ) structures, with a shared spin–orbit shift and, unless the value is vertical, zero-point energy. A member may never have been made. Each ion has the lowest form that any start reached. Other isomers weren't searched for, and may lie lower. The check that follows covers only the members that are marked as within it. On 36 measured adiabatic electron affinities of transition metals' compounds (mostly oxides and carbonyls, with only two halides), ωB97M-V is off by a mean of 0.20 eV (9.8%), which passes the limit of 12% that was set beforehand, as do its trends."], "members": [{"member": "WO2 (X = O)", "note": "It's within the check. In ωB97M-V, WO2 is a mixture of spins (⟨S²⟩ is 0.44, against 0.00 for a pure singlet), and no energy is corrected for that. In the reference determinant of CCSD(T), WO2⁻ is a mixture of spins (⟨S²⟩ is 1.09, against 0.75 for a pure doublet), which makes CCSD(T) and B2GP-PLYP-D3(BJ) less sure.", "ωB97M-V": 2.18, "PBE0-D3(BJ)": 2.09, "r²SCAN-D4": 2.1, "B2GP-PLYP-D3(BJ)": 1.96, "CCSD(T)": 2.07}, {"member": "WS2 (X = S)", "note": "The singlet of WS2 lies too close to its triplet to be sure of its spin.", "ωB97M-V": 2.59, "PBE0-D3(BJ)": 2.51, "r²SCAN-D4": 2.41, "B2GP-PLYP-D3(BJ)": 2.29, "CCSD(T)": 2.49}, {"member": "W(NtBu)2 (X = NtBu, tert-butylimido)", "note": "In ωB97M-V, W(NtBu)2 is a mixture of spins (⟨S²⟩ is 0.27, against 0.00 for a pure singlet), and no energy is corrected for that.", "ωB97M-V": 1.32, "PBE0-D3(BJ)": 1.18, "r²SCAN-D4": 1.26, "B2GP-PLYP-D3(BJ)": 1.14}], "agreement": {"margin": 0.05, "all methods": {"on_each_member's_sign": {"agree": 3, "disagree": 0}, "on_each_pair's_order": {"agree": 3, "disagree": 0}}, "PBE0-D3(BJ) against ωB97M-V": {"on_each_member's_sign": {"agree": 3, "disagree": 0}, "on_each_pair's_order": {"agree": 3, "disagree": 0}, "mean_difference": -0.103, "mean_absolute_difference_as_percent_of_the_mean_size": 5.1, "mean_absolute_difference_in_changes_between_members_as_percent_of_their_mean_size": 4.7}, "r²SCAN-D4 against ωB97M-V": {"on_each_member's_sign": {"agree": 3, "disagree": 0}, "on_each_pair's_order": {"agree": 3, "disagree": 0}, "mean_difference": -0.107, "mean_absolute_difference_as_percent_of_the_mean_size": 5.3, "mean_absolute_difference_in_changes_between_members_as_percent_of_their_mean_size": 9.4}, "B2GP-PLYP-D3(BJ) against ωB97M-V": {"on_each_member's_sign": {"agree": 3, "disagree": 0}, "on_each_pair's_order": {"agree": 3, "disagree": 0}, "mean_difference": -0.233, "mean_absolute_difference_as_percent_of_the_mean_size": 11.5, "mean_absolute_difference_in_changes_between_members_as_percent_of_their_mean_size": 9.4}, "CCSD(T) against ωB97M-V": {"on_each_member's_sign": {"agree": 2, "disagree": 0}, "on_each_pair's_order": {"agree": 1, "disagree": 0}, "mean_difference": -0.105, "mean_absolute_difference_as_percent_of_the_mean_size": 4.4, "mean_absolute_difference_in_changes_between_members_as_percent_of_their_mean_size": 2.4}}}, {"quantity": "the peak of the total cross section for ionisation by electrons, in Å²", "methods_and_checks": ["The binary-encounter-Bethe (BEB) model, on PySCF's Hartree–Fock orbitals with its threshold moved to DFT's ionisation energy, or on G₀W₀'s levels from ωB97X-D3(BJ). Both have core potentials beyond Ne. On 1 measured peak cross section of a transition metal's compound, BEB on Hartree–Fock's levels is off by 0.30 Å² (2.0%), but that is too few to judge."], "members": [{"member": "WO2 (X = O)", "note": "In ωB97M-V, WO2 is a mixture of spins (⟨S²⟩ is 0.44, against 0.00 for a pure singlet), and no energy is corrected for that.", "BEB on Hartree–Fock's levels": 7.25, "BEB on G₀W₀'s levels": 8.22}, {"member": "WS2 (X = S)", "note": "The singlet of WS2 lies too close to its triplet to be sure of its spin.", "BEB on Hartree–Fock's levels": 12.3, "BEB on G₀W₀'s levels": 14.1}, {"member": "W(NtBu)2 (X = NtBu, tert-butylimido)", "note": "In ωB97M-V, W(NtBu)2 is a mixture of spins (⟨S²⟩ is 0.27, against 0.00 for a pure singlet), and no energy is corrected for that.", "BEB on Hartree–Fock's levels": 30.4, "BEB on G₀W₀'s levels": 34.6}], "agreement": {"BEB on G₀W₀'s levels against BEB on Hartree–Fock's levels": {"on_each_member's_sign": {"agree": 3, "disagree": 0}, "on_each_pair's_order": {"agree": 3, "disagree": 0}, "mean_difference": 2.32, "mean_absolute_difference_as_percent_of_the_mean_size": 14.0, "mean_absolute_difference_in_changes_between_members_as_percent_of_their_mean_size": 14.0}}}, {"quantity": "the mean static electronic polarisability, in Å³", "methods_and_checks": ["ωB97M-V without its VV10 term, in PySCF, with all electrons in x2c-TZVPPall and diffuse functions. The polarisability is the electronic part alone, from the dipole in small static fields. The check that follows covers only the members that are marked as within it. On 16 measured polarisabilities (of hydrides, halides, three metallocenes and OsO4), ωB97M-V is off by a mean of 0.31 Å³ (3.6%), which passes the limit of 6% that was set beforehand, as do its trends."], "members": [{"member": "WO2 (X = O)", "note": "In ωB97M-V, WO2 is a mixture of spins (⟨S²⟩ is 0.44, against 0.00 for a pure singlet), and no energy is corrected for that.", "ωB97M-V": 8.46}, {"member": "WS2 (X = S)", "note": "The singlet of WS2 lies too close to its triplet to be sure of its spin.", "ωB97M-V": 13.8}, {"member": "W(NtBu)2 (X = NtBu, tert-butylimido)", "note": "In ωB97M-V, W(NtBu)2 is a mixture of spins (⟨S²⟩ is 0.27, against 0.00 for a pure singlet), and no energy is corrected for that.", "ωB97M-V": 26.8}]}]}